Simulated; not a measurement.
{"series": "Permittivity and gap: rock-salt MgO with n times 1 B for Mg and 1 Li for Mg, in the lowest arrangement found, stress-free", "what_changes": "the share", "about": "These values are gathered from the members' own records, and the series may have further members that aren't given here. A pair of members is compared in the methods that have both. The methods disagree on it if two put it in opposite orders, each by more than any stated margin, and it's otherwise too close to tell if one is within that margin. Signs are counted likewise. A percentage is null where the mean size is within the margin. Agreement between methods doesn't show that they're right.", "quantities": [{"quantity": "1000 over the mean static permittivity", "methods_and_checks": [{"for": ["n = 0"], "about": "DFT in VASP at 0 K, in small ordered cells, from structures that the learned potential PET-MAD proposed. Each functional has its own relaxations. Of the checks against measurements that bear on such cells, r²SCAN+rVV10 passed 2 and missed none, as the members' records say. Measured films of about Mg₁₃Be₃O₁₆ have a permittivity of 18 (Lee and others), nearly twice MgO's, which this method misses: r²SCAN+rVV10 gives about 9.6, against MgO's 9.5."}, {"for": ["n = 1 in 16 formula units, Mg₁₄BLiO₁₆"], "about": "DFT in VASP at 0 K, in small ordered cells, from structures that the learned potential PET-MAD proposed. Each functional has its own relaxations. Of the checks against measurements that bear on such cells, r²SCAN+rVV10 passed 2 and missed 1, as the members' records say. It missed the check of changes with doping and alloying. A doped cell is one arrangement in one shape of cell, either of which can decide the sign of a change. Measured films of about Mg₁₃Be₃O₁₆ have a permittivity of 18 (Lee and others), nearly twice MgO's, which this method misses: r²SCAN+rVV10 gives about 9.6, against MgO's 9.5."}], "members": [{"member": "n = 0", "r²SCAN+rVV10": 105.7, "PBEsol": 99.1, "LDA": 106.3}, {"member": "n = 1 in 16 formula units, Mg₁₄BLiO₁₆", "note": "By formal charges, its ions' shifts give a polarisation in µC/cm² of 24.7 in r²SCAN+rVV10, 24.8 in PBEsol and 24.9 in the LDA.", "r²SCAN+rVV10": 104.1, "PBEsol": 97.0, "LDA": 104.3}], "agreement": {"margin": 0.8, "all methods": {"on_each_member's_sign": {"agree": 2, "disagree": 0}, "on_each_pair's_order": {"agree": 1, "disagree": 0}}, "PBEsol against r²SCAN+rVV10": {"on_each_member's_sign": {"agree": 2, "disagree": 0}, "on_each_pair's_order": {"agree": 1, "disagree": 0}, "mean_difference": -6.85, "mean_absolute_difference_as_percent_of_the_mean_size": 6.5, "mean_absolute_difference_in_changes_between_members_as_percent_of_their_mean_size": 31.2}, "LDA against r²SCAN+rVV10": {"on_each_member's_sign": {"agree": 2, "disagree": 0}, "on_each_pair's_order": {"agree": 1, "disagree": 0}, "mean_difference": 0.4, "mean_absolute_difference_as_percent_of_the_mean_size": 0.4, "mean_absolute_difference_in_changes_between_members_as_percent_of_their_mean_size": 25.0}}}, {"quantity": "the permittivity between fields of ±1 MV/cm along the most polarisable axis", "methods_and_checks": [{"for": ["n = 0"], "about": "DFT in VASP at 0 K, in small ordered cells, from structures that the learned potential PET-MAD proposed. Each functional has its own relaxations. For such cells it has no check against measurements."}, {"for": ["n = 1 in 16 formula units, Mg₁₄BLiO₁₆"], "about": "DFT in VASP at 0 K, in small ordered cells, from structures that the learned potential PET-MAD proposed. Each functional has its own relaxations. For such cells it has no check against measurements. A doped cell is one arrangement in one shape of cell, either of which can decide the sign of a change."}], "members": [{"member": "n = 0", "r²SCAN+rVV10": 9.47, "PBEsol": 10.1, "LDA": 9.4}, {"member": "n = 1 in 16 formula units, Mg₁₄BLiO₁₆", "r²SCAN+rVV10": 10.0, "PBEsol": 10.8, "LDA": 10.0}], "agreement": {"margin": 0.3, "all methods": {"on_each_member's_sign": {"agree": 2, "disagree": 0}, "on_each_pair's_order": {"agree": 1, "disagree": 0}}, "PBEsol against r²SCAN+rVV10": {"on_each_member's_sign": {"agree": 2, "disagree": 0}, "on_each_pair's_order": {"agree": 1, "disagree": 0}, "mean_difference": 0.715, "mean_absolute_difference_as_percent_of_the_mean_size": 7.3, "mean_absolute_difference_in_changes_between_members_as_percent_of_their_mean_size": 32.1}, "LDA against r²SCAN+rVV10": {"on_each_member's_sign": {"agree": 2, "disagree": 0}, "on_each_pair's_order": {"agree": 1, "disagree": 0}, "mean_difference": -0.035, "mean_absolute_difference_as_percent_of_the_mean_size": 0.4, "mean_absolute_difference_in_changes_between_members_as_percent_of_their_mean_size": 13.2}}}, {"quantity": "the gap, in eV", "methods_and_checks": [{"for": ["n = 0"], "about": "DFT in VASP at 0 K, in small ordered cells, from structures that the learned potential PET-MAD proposed. Each functional has its own relaxations, but for the hybrids and any G₀W₀, which are on the r²SCAN+rVV10 structures. Of the checks against measurements that bear on such cells, HSE06 passed 1 and missed none, as the members' records say."}, {"for": ["n = 1 in 16 formula units, Mg₁₄BLiO₁₆"], "about": "DFT in VASP at 0 K, in small ordered cells, from structures that the learned potential PET-MAD proposed. Each functional has its own relaxations, but for the hybrids and any G₀W₀, which are on the r²SCAN+rVV10 structures. Of the checks against measurements that bear on such cells, HSE06 passed 1 and missed none, as the members' records say. A doped cell is one arrangement in one shape of cell, either of which can decide the sign of a change."}], "members": [{"member": "n = 0", "r²SCAN+rVV10": 5.75, "PBEsol": 4.65, "LDA": 5.04, "HSE06": 6.66, "dielectric-dependent hybrid": 8.11, "G₀W₀": 7.8}, {"member": "n = 1 in 16 formula units, Mg₁₄BLiO₁₆", "r²SCAN+rVV10": 5.17, "PBEsol": 4.18, "LDA": 4.49, "HSE06": 6.15, "dielectric-dependent hybrid": 7.59}], "agreement": {"margin": 0.02, "all methods": {"on_each_member's_sign": {"agree": 2, "disagree": 0}, "on_each_pair's_order": {"agree": 1, "disagree": 0}}, "PBEsol against r²SCAN+rVV10": {"on_each_member's_sign": {"agree": 2, "disagree": 0}, "on_each_pair's_order": {"agree": 1, "disagree": 0}, "mean_difference": -1.04, "mean_absolute_difference_as_percent_of_the_mean_size": 19.1, "mean_absolute_difference_in_changes_between_members_as_percent_of_their_mean_size": 19.0}, "LDA against r²SCAN+rVV10": {"on_each_member's_sign": {"agree": 2, "disagree": 0}, "on_each_pair's_order": {"agree": 1, "disagree": 0}, "mean_difference": -0.695, "mean_absolute_difference_as_percent_of_the_mean_size": 12.7, "mean_absolute_difference_in_changes_between_members_as_percent_of_their_mean_size": 5.2}, "HSE06 against r²SCAN+rVV10": {"on_each_member's_sign": {"agree": 2, "disagree": 0}, "on_each_pair's_order": {"agree": 1, "disagree": 0}, "mean_difference": 0.945, "mean_absolute_difference_as_percent_of_the_mean_size": 17.3, "mean_absolute_difference_in_changes_between_members_as_percent_of_their_mean_size": 12.1}, "dielectric-dependent hybrid against r²SCAN+rVV10": {"on_each_member's_sign": {"agree": 2, "disagree": 0}, "on_each_pair's_order": {"agree": 1, "disagree": 0}, "mean_difference": 2.39, "mean_absolute_difference_as_percent_of_the_mean_size": 43.8, "mean_absolute_difference_in_changes_between_members_as_percent_of_their_mean_size": 10.3}}}]}